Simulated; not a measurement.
{"formula": "W2SeS3", "space_group": "P-6m2", "property": "point defect", "of": {"defect": "S vacancy", "site": ["S", "2g", 0, 0, 0.307]}, "method": {"name": "HSE06 supercell at one k-point, with the atoms held where r²SCAN+rVV10 left them after a search in PBEsol, and corrected for its size", "program": "VASP 6.6.1, with our DFT code for the band gap and the permittivities, and pydefect 0.10.1 for the correction", "known_error": "Seven anion vacancies' levels were 0.5 eV from measured ones on average."}, "notes": ["The remaining notes are on the crystal's structure and ground state.", "With spin–orbit coupling a gap in r²SCAN+rVV10 is usually too narrow, so it needn't be nearer the real one than the gap without."], "caution": "Some of these results are doubtful; see the notes after them.", "structure": {"cell": {"a": 3.2, "c": 25.322}, "sites": [["W", "1a", 0, 0, 0], ["W", "1b", 0, 0, 0.5], ["W", "2h", "1/3", "2/3", 0.2457], ["Se", "2h", "1/3", "2/3", 0.4328], ["S", "2g", 0, 0, 0.1844], ["S", "2g", 0, 0, 0.307], ["S", "2h", "1/3", "2/3", 0.0613]], "relaxed_in": "r²SCAN+rVV10", "starting_structure": "a calculated one from the Alexandria database"}, "values": {"stable_charges": null, "transition_levels": null}, "ground_state": {"method": "r²SCAN+rVV10", "program": "our DFT code", "energy_above_hull_meV_per_atom": 10, "magnetic_order": "none"}, "notes_on_the_results": {"notes": ["Charges from +2 to −2 were calculated, in a supercell of 108 atoms whose images lie 9.6 Å apart. There, at one mean-value k-point, away from Γ, VASP relaxed eleven defect structures with PBEsol, and then, with r²SCAN+rVV10, the best at each charge that the defect held. A relaxation stops, often at its first step in the second functional, once it is predicted to gain under 4 meV more in the first or 8 meV in the second, and that gain is counted. One that runs out of steps may have up to 50 meV left. The size correction (after Kumagai and Oba) uses a static permittivity taken as 5.7 to 13.7 by axis. In our DFT code's perturbation theory with r²SCAN a polar vibration is too near zero in frequency to fix the permittivity, and that vibration is taken as real and very soft. Of three sites it is on the one that is lowest at a charge of +2, by 0.01 and 0.01 eV in PBEsol. Its other charges were started only there, and on another site its levels may differ.", "VASP then ran HSE06 on three of the defect's structures and on the perfect cell, with the atoms held. Those are the states that were stable in r²SCAN or might become so, and the hybrid hasn't tested any other charge. The valence-band top is the perfect cell's highest level, moved by r²SCAN's step from its k-point to the true top, and the gap of 1.4 eV is HSE06's by our DFT code. These values leave out spin–orbit coupling, which narrows the ground state's gap by 0.18 eV.", "Its levels in HSE06 aren't settled, since not every run finished soundly.", "Counting from the valence-band top, the study from r²SCAN+rVV10's energies, in the same gap, has (0/−1) at 1.07 eV; (−1/−2) at 1.24 eV.", "These further numbers aren't settled. By HSE06's own states, at 0 and −1, (0/−1) lies 0.28 eV below the conduction-band bottom.", "The remaining notes are on the crystal's structure and ground state.", "The crystal's relaxation began in space group P3m1 with 12 atoms in the primitive cell, and ended within 0.03 Å of the higher symmetry of space group P-6m2.", "At its size, the gap in r²SCAN+rVV10 is typically 20 to 40% too narrow, by our tests, and can be under half the real one."]}, "run_times": {"this_property": ["Our DFT code, r²SCAN single point, 2 runs (12 atoms): 8 s (49 k-points) and 22 s (288 k-points) on 4 vCPUs (AMD EPYC).", "Our DFT code, r²SCAN single point with band energies, 3 runs (12 atoms): from 9 s (49 k-points, bands at 6 k-points) to 18 s (49 k-points, bands at 53 k-points) on 4 vCPUs (AMD EPYC), summing to 43 s.", "Our DFT code, HSE06 single point with band energies (12 atoms, 162 k-points, bands at 1 k-point): 2.2 min on 16 vCPUs (AMD EPYC).", "Our DFT code, r²SCAN DFPT Γ-point phonons, permittivity and Born charges with their ground state (12 atoms, 200 k-points, further k-points of its own for the field's response): 80 s on 16 vCPUs (AMD EPYC).", "pydefect, finite-size charge corrections, 12 runs: 2 to 4 s each on 4 vCPUs, summing to 39 s.", "Its runs, timed or not, include those on the perfect crystal, and the semilocal search for the defect's structures."]}}